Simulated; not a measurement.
{"formula": "CaGeS2", "space_group": "Pmc2_1", "property": "effective masses", "method": {"name": "r²SCAN without spin–orbit coupling or phonons, as the bare bands' conductivity masses, averaged over each edge's carriers at 300 K", "program": "The DFT code and BoltzTraP2 26.3.1", "known_error": "In our tests against HSE06 with spin–orbit coupling, r²SCAN's mean masses were 8% off for the electrons of 12 semiconductors and 13% off for the holes of nine, which were mostly too light."}, "notes": ["A carrier's mass is the harmonic mean over directions.", "The distance to the next band is the least at one k-point, among the states within 0.1 eV of the edge.", "Coordinates of k are in the reciprocal axes of the conventional cell."], "values": {"electron_mass_mₑ": 0.3, "electron_masses_by_direction_mₑ": {"along b": 0.2, "along a": 0.34, "along c": 0.49}, "electron_density_of_states_mass_mₑ": 0.33, "effective_density_of_conduction_states_at_300_K_per_cm3": 4.7e+18, "conduction_bottom_at": "zone-boundary point k = (0, 0.5, 0)", "distance_to_the_next_conduction_band_eV": 0.49, "hole_mass_mₑ": 0.55, "hole_masses_by_direction_mₑ": {"along b": 0.35, "along a": 0.64, "along c": 0.92}, "hole_density_of_states_mass_mₑ": 0.78, "effective_density_of_valence_states_at_300_K_per_cm3": 1.7e+19, "valence_top_at": "zone-boundary point k = (0, 0.5, 0)", "distance_to_the_next_valence_band_eV": 0.05}, "structure": {"cell": {"a": 3.929, "b": 3.971, "c": 10.846}, "sites": [["Ca", "2a", 0, 0.1901, 0], ["Ge", "2b", 0.5, 0.3786, 0.2346], ["S", "2a", 0, 0.2402, 0.7252], ["S", "2b", 0.5, 0.3097, 0.4454]], "relaxed_in": "r²SCAN", "starting_structure": "a calculated one from the Open Quantum Materials Database"}, "ground_state": {"method": "r²SCAN", "program": "dft", "energy_above_hull_meV_per_atom": 87, "magnetic_order": "none"}, "notes_on_the_results": {"notes": ["The remaining notes are on the crystal's structure and ground state.", "At its size, the gap in r²SCAN is typically 20 to 40% too narrow, by our tests, and can be under half the real one."]}, "run_times": {"this_property": ["r²SCAN single point with band energies, 2 runs (8 atoms, 128 k-points): 12 s (bands at 1 k-point) and 24 s (bands at 70 k-points) on 4 vCPUs (AMD EPYC).", "r²SCAN single point with band energies, 5 runs (8 atoms, 128 k-points): from 8 s (bands at 184 k-points) to 11 s (bands at 320 k-points) on 16 vCPUs (AMD EPYC), summing to 48 s.", "BoltzTraP2, band interpolation and Boltzmann transport (8 atoms, 4 bands, 683 irreducible k-points): 37 s on 4 vCPUs (AMD EPYC).", "Together these used 18 vCPU-minutes."]}}